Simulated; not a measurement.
{"formula": "Pd5Au", "space_group": "C2/m", "property": "plasma frequency and Fermi velocity", "method": {"name": "r²SCAN", "program": "The DFT code and BoltzTraP2 26.3.1", "known_error": "In our tests on 28 metals, its plasma frequencies missed the measured ones by 13% in the median and were mostly too high, most of all in the magnets Fe and FeSn, at 1.7 and 2.6 times the measured."}, "notes": ["BoltzTraP2 interpolated the bands from 14274 irreducible k-points. The sums over the Fermi surface are at 300 K, without spin–orbit coupling. The plasma frequency is Drude's, unscreened. All electrons are taken to have one mean free path λ, which isn't calculated. Correlations that make electrons heavier are left out.", "These are the figures of the magnetic order that is given, and can change much with that order."], "caution": "The crystal's structure or ground state is in some doubt; see the notes after the results.", "structure": {"cell": {"a": 4.832, "b": 8.381, "c": 4.83, "beta": 109.33}, "sites": [["Pd", "2a", 0, 0, 0], ["Pd", "4g", 0, 0.3318, 0], ["Pd", "4h", 0, 0.1664, 0.5], ["Au", "2d", 0, 0.5, 0.5]], "relaxed_in": "r²SCAN", "starting_structure": "a calculated one from the Alexandria database"}, "values": {"plasma_frequency_eV": 5.69, "rms_fermi_velocity_1e5_m_per_s": 3.94, "resistivity_times_mean_free_path_1e-16_ohm_m2": 8.15, "lowest_plasma_frequency_eV": 5.47, "highest_plasma_frequency_eV": 5.8, "resistivity_times_mean_free_path_along_best_axis_1e-16_ohm_m2": 7.58, "resistivity_times_mean_free_path_along_worst_axis_1e-16_ohm_m2": 8.61, "spin_polarisation_of_current_percent": 12}, "ground_state": {"method": "r²SCAN", "program": "dft", "energy_above_hull_meV_per_atom": 7, "magnetic_order": "ferromagnetic"}, "notes_on_the_results": {"notes": ["The plasma frequency is 5.80 eV at 3° from the normal to the bc plane, 5.78 along b and 5.47 at 3° from c, with a root mean square of 5.69.", "The resistivity times λ is 7.58 × 10⁻¹⁶ Ω m² at 8° from the normal to the bc plane, 8.33 along b and 8.61 at 8° from c, with a harmonic mean of 8.15.", "The mean plasma frequency is 4.25 eV for the majority spin and 3.78 eV for the minority spin, which add in squares. In these sums the two spins have 0.15 and 1.07 states per eV and atom, with root-mean-square velocities of 8.46 and 2.80 × 10⁵ m/s. With one relaxation time, the current's spin polarisation is 12%, in favour of the majority spin.", "The remaining notes are on the crystal's structure and ground state.", "DFT often gives a metal weak moments that the real one lacks, so this one's may not be real."]}, "run_times": {"this_property": ["r²SCAN single point with band energies, 43 runs (6 atoms, 10×10×10 k-mesh, spin-polarised): from 16 s (bands at 327 k-points) to 44 s (bands at 595 k-points) on 16 vCPUs (AMD EPYC), summing to 18 min.", "BoltzTraP2, band interpolation and Boltzmann transport, 3 runs (6 atoms): from 33 s (17 bands, 251 irreducible k-points) to 50 s (19 bands, 1,810 irreducible k-points) on 4 vCPUs (AMD EPYC), summing to 2.0 min.", "BoltzTraP2, band interpolation and Boltzmann transport, 2 runs (6 atoms, 18 bands): 93 s (4,906 irreducible k-points) and 14 min (14,274 irreducible k-points) on 32 vCPUs.", "Together these used 13 vCPU-hours."]}}